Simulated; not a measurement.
{"material": "amorphous SiO₂/largely crystalline HfO₂ with an oxide layer of 75% Na and 25% Ti", "family": "dipole layers between amorphous silica and largely crystalline hafnia", "design": {"dopant": "Ti", "codopant": "Na", "share": 75}, "added_cations_1e14_per_cm2": {"Na": 5.44, "Ti": 1.81}, "method": "Learned potentials made this structure. NEP89 quenched the two films, and PET-MAD relaxed them, and then, with every mass set to 25 u, melted the middle of the stack at 5000 K, held it at 3200 K for 4.5 ps, cooled it to 1400 K in 9 ps and then to 100 K, and relaxed it. r²SCAN at 500 eV (PAW, Γ point, dipole correction) then relaxed it for up to 12 steps, towards 0.12 eV/Å. Atoms tagged 0 stayed where the potentials put them, and those tagged 2 moved as one body. The undoped stacks' and crystalline oxides' values were calculated beforehand in the DFT code, with the same PAW files. A threshold shift is the vacuum step of a blank, which is the same stack with a layer of HfO₂, less this stack's.", "check_against_measurements": "This method missed its check: for six elements, differences between mean shifts were 0.32 V off, where 0.25 was allowed and predicting no change gives 0.44. That supports a large change's direction, and not its size. The other quantities are unchecked. No measured shift was compared for Na. Measured with Ti alone, in other stacks: about +0.25 V for 1 nm of its oxide (Maeng et al., Applied Physics Letters 96, 082905, 2010).", "limits": "There is no silicon channel, gate metal or fixed charge, and the layer was put at the interface by hand. The potentials have no explicit long-range electrostatics. PET-MAD's energies favour large dipoles more than r²SCAN's do, so it probably exaggerates differences between layers. The slab's free faces can set its gap. The melt's height is fixed by an assumed volume for each oxide, which the added thickness mostly repeats.", "note": "This is one small glass. Its step scatters from glass to glass by 0.6 to 1.2 V, depending on the layer, so only the mean of many is a prediction. A state's shares are as the DFT code divides it among the atoms, and another division would give other shares.", "zero_of_the_shifts": "The blank only adds HfO₂ to HfO₂, which should shift nothing, yet its vacuum step lies 0.26 ± 0.05 V from that of the stack with no layer, for an unknown cause. So the zero of these shifts is unsure by about that much, and those from the blank were mostly more negative than the measured ones.", "threshold_shift_of_all_cells_V": {"mean": -1.309, "standard_error": 0.075, "cells": 128, "mean_from_the_stack_with_no_layer": -1.045}, "r2SCAN": {"vacuum_step_hafnia_less_silica_eV": -0.411, "slab_gap_eV": 4.143, "highest_filled_state_shares": {"Si": 0.02, "O": 0.92, "Hf": 0.0, "Ti": 0.03, "Na": 0.02}, "lowest_empty_state_shares": {"Si": 0.02, "O": 0.24, "Hf": 0.01, "Ti": 0.72, "Na": 0.01}, "threshold_shift_V": -1.115, "largest_force_left_eV_per_angstrom": 0.079, "dopants": {"Na": {"effective_coordination_number": 3.48, "oxygen_bond_angstrom": 2.326, "share_of_its_oxygens_on_Si": 0.75, "share_of_its_oxygens_on_Hf": 0.25}, "Ti": {"effective_coordination_number": 3.77, "oxygen_bond_angstrom": 1.802, "share_of_its_oxygens_on_Si": 0.75, "share_of_its_oxygens_on_Hf": 0.12}}, "Si_O_Si_bridges": 39, "oxygens_on_one_Si": 18, "O_O_bonds": 0}, "structure_from_the_learned_potentials": {"cell_angstrom": [10.5, 10.5, 29.0], "elements": "Si Si O O Si O Si O Si Si O O O O O O Si O O Si O O Si O O O O O Si O O O O Si O O Si Si O O Si O Si Si O O Si Si O O O O O O Si O O O O O O O Si O O Si O Si Si O O Si O O O Hf Hf O Hf Hf O Hf Hf O O O O O O Hf O O O O O O O O O Hf Hf O O O Hf Hf O O O Hf O O O O Hf O Hf O O Hf Hf O Hf Hf Hf Hf O O O O O Hf O Hf O O O O O Hf O O O Hf O Ti Na Na O O Na Na O Na O O Ti Na O", "tags": "101011110001111000100001101100000001100111100011101010011100011000010001112212221112122122111221222121121112122221211122121121211122221121211122111111111111111", "positions_angstrom": [[1.612, 5.678, 14.672], [3.743, 7.962, 6.503], [9.114, 9.049, 14.239], [6.683, 7.696, 8.398], [10.438, 7.497, 16.207], [1.397, 7.811, 9.999], [7.972, 8.448, 15.234], [2.7, 5.594, 9.541], [7.82, 4.75, 7.556], [2.595, 2.684, 7.833], [5.491, 1.182, 6.67], [2.399, 9.12, 12.16], [7.288, 7.323, 14.295], [8.705, 8.955, 19.046], [6.122, 9.711, 10.431], [7.615, 5.301, 9.075], [2.109, 6.927, 8.813], [10.08, 1.79, 8.669], [6.291, 6.988, 10.774], [6.416, 6.373, 9.283], [4.412, 10.348, 8.632], [3.906, 3.559, 8.152], [4.159, 0.345, 7.095], [7.814, 8.756, 11.924], [6.735, 5.68, 16.157], [9.396, 4.462, 7.393], [5.555, 2.588, 12.546], [4.336, 1.218, 10.839], [6.806, 7.455, 6.787], [1.114, 6.364, 7.681], [6.284, 1.548, 9.166], [2.072, 2.208, 9.269], [2.573, 7.153, 5.651], [4.028, 4.717, 9.273], [5.128, 5.672, 8.62], [0.133, 2.285, 11.194], [1.263, 9.154, 11.047], [6.64, 1.864, 7.601], [7.368, 5.939, 6.531], [5.148, 8.572, 12.627], [8.945, 1.725, 14.121], [2.286, 6.843, 13.823], [9.002, 9.541, 12.715], [9.496, 8.738, 6.859], [3.752, 9.564, 6.203], [1.523, 3.654, 7.159], [4.274, 2.676, 11.556], [0.722, 1.569, 9.926], [4.575, 3.98, 10.597], [0.493, 5.216, 5.463], [8.858, 7.73, 16.409], [6.892, 3.44, 7.324], [0.123, 6.241, 15.211], [9.544, 8.254, 8.42], [1.056, 6.641, 6.089], [10.265, 9.143, 11.789], [1.11, 10.469, 10.086], [2.849, 2.803, 12.192], [3.296, 7.754, 8.068], [2.926, 1.389, 6.942], [8.011, 1.134, 7.203], [0.025, 1.817, 14.16], [6.256, 8.475, 11.527], [10.473, 7.84, 5.906], [5.292, 7.533, 6.171], [9.605, 1.288, 7.175], [10.063, 10.273, 6.793], [5.266, 0.437, 9.835], [0.107, 3.94, 6.455], [7.954, 8.522, 6.316], [10.096, 2.412, 6.067], [6.071, 6.35, 14.842], [3.473, 2.283, 18.914], [8.658, 5.893, 19.166], [1.936, 3.964, 21.72], [8.656, 0.462, 23.102], [7.189, 2.163, 17.171], [4.654, 7.468, 21.526], [3.409, 0.465, 23.111], [6.07, 2.214, 22.001], [6.08, 7.529, 18.046], [2.353, 9.37, 17.073], [3.509, 8.402, 13.833], [9.906, 3.967, 21.515], [0.957, 0.226, 17.751], [9.905, 0.466, 21.519], [4.705, 2.218, 23.478], [5.85, 9.328, 19.842], [4.655, 0.468, 21.523], [0.822, 5.715, 22.001], [1.058, 4.493, 13.723], [0.706, 4.055, 17.83], [0.118, 2.184, 19.815], [9.904, 7.466, 21.516], [1.935, 7.467, 21.721], [7.03, 9.426, 16.052], [9.953, 2.217, 23.475], [7.513, 9.216, 23.525], [7.512, 5.71, 23.53], [7.029, 9.502, 18.085], [6.07, 9.215, 22.003], [3.456, 5.512, 19.175], [8.409, 1.594, 15.631], [2.262, 2.215, 23.537], [9.915, 7.453, 19.487], [10.112, 0.298, 19.198], [2.981, 7.497, 17.738], [2.263, 9.215, 23.536], [0.62, 9.12, 19.921], [3.407, 7.465, 23.113], [7.184, 0.464, 21.71], [4.655, 3.972, 21.526], [1.935, 0.465, 21.723], [3.549, 9.56, 18.828], [0.822, 2.214, 22.005], [5.881, 2.241, 19.985], [6.97, 5.487, 18.111], [5.737, 3.831, 17.837], [9.954, 9.211, 23.476], [8.659, 7.461, 23.102], [9.908, 4.034, 19.279], [7.512, 2.212, 23.524], [4.583, 0.691, 19.406], [4.469, 7.6, 19.204], [0.821, 9.214, 22.004], [1.923, 5.663, 17.928], [7.185, 3.965, 21.711], [5.872, 5.652, 19.85], [8.347, 0.762, 18.229], [2.424, 5.237, 16.014], [7.182, 7.463, 21.718], [3.407, 3.964, 23.112], [9.954, 5.712, 23.472], [8.658, 3.962, 23.1], [0.676, 5.71, 19.873], [3.341, 9.617, 15.406], [4.704, 5.716, 23.487], [5.812, 0.686, 17.787], [2.262, 5.715, 23.532], [4.606, 3.834, 19.47], [0.378, 7.041, 17.716], [8.28, 3.655, 18.055], [4.706, 9.217, 23.482], [6.068, 5.712, 22.009], [4.719, 7.154, 14.934], [6.394, 3.379, 13.916], [8.369, 9.541, 9.631], [0.721, 2.114, 16.44], [8.574, 0.618, 12.899], [0.897, 8.689, 15.854], [9.857, 6.336, 9.453], [8.428, 2.412, 11.245], [8.217, 3.102, 13.509], [3.941, 3.146, 16.3], [6.048, 5.134, 13.737], [2.47, 2.409, 14.906], [1.563, 2.712, 13.518], [9.192, 5.208, 13.835], [6.027, 2.695, 15.486]]}, "structure_after_r2SCAN": {"cell_angstrom": [10.5, 10.5, 29.0], "elements": "Si Si O O Si O Si O Si Si O O O O O O Si O O Si O O Si O O O O O Si O O O O Si O O Si Si O O Si O Si Si O O Si Si O O O O O O Si O O O O O O O Si O O Si O Si Si O O Si O O O Hf Hf O Hf Hf O Hf Hf O O O O O O Hf O O O O O O O O O Hf Hf O O O Hf Hf O O O Hf O O O O Hf O Hf O O Hf Hf O Hf Hf Hf Hf O O O O O Hf O Hf O O O O O Hf O O O Hf O Ti Na Na O O Na Na O Na O O Ti Na O", "tags": "101011110001111000100001101100000001100111100011101010011100011000010001112212221112122122111221222121121112122221211122121121211122221121211122111111111111111", "positions_angstrom": [[1.436, 5.532, 14.496], [3.743, 7.962, 6.503], [9.004, 8.941, 14.144], [6.683, 7.696, 8.398], [10.294, 7.323, 16.068], [1.379, 7.777, 9.99], [7.845, 8.295, 15.085], [2.7, 5.59, 9.529], [7.82, 4.75, 7.556], [2.595, 2.684, 7.833], [5.491, 1.182, 6.67], [2.384, 9.071, 12.136], [7.235, 7.124, 14.142], [8.53, 8.677, 18.937], [6.067, 9.731, 10.472], [7.615, 5.301, 9.075], [2.109, 6.927, 8.813], [10.08, 1.79, 8.669], [6.212, 6.971, 10.761], [6.416, 6.373, 9.283], [4.412, 10.348, 8.632], [3.906, 3.559, 8.152], [4.159, 0.345, 7.095], [7.806, 8.645, 11.809], [6.71, 5.414, 15.968], [9.396, 4.462, 7.393], [5.559, 2.428, 12.428], [4.219, 1.238, 10.748], [6.806, 7.455, 6.787], [1.114, 6.364, 7.681], [6.284, 1.548, 9.166], [2.072, 2.208, 9.269], [2.573, 7.153, 5.651], [4.028, 4.717, 9.273], [5.128, 5.672, 8.62], [0.201, 2.12, 11.245], [1.255, 9.116, 11.02], [6.64, 1.864, 7.601], [7.368, 5.939, 6.531], [5.135, 8.54, 12.648], [8.887, 1.565, 14.032], [2.184, 6.686, 13.684], [8.963, 9.445, 12.624], [9.496, 8.738, 6.859], [3.752, 9.564, 6.203], [1.523, 3.654, 7.159], [4.246, 2.674, 11.509], [0.75, 1.499, 9.902], [4.603, 3.983, 10.582], [0.493, 5.216, 5.463], [8.72, 7.605, 16.284], [6.892, 3.44, 7.324], [-0.05, 6.118, 15.013], [9.544, 8.254, 8.42], [1.056, 6.641, 6.089], [10.258, 9.089, 11.737], [1.14, 10.407, 10.018], [2.837, 2.885, 12.146], [3.296, 7.754, 8.068], [2.926, 1.389, 6.942], [8.011, 1.134, 7.203], [-0.037, 1.604, 14.097], [6.211, 8.449, 11.52], [10.473, 7.84, 5.906], [5.292, 7.533, 6.171], [9.605, 1.288, 7.175], [10.063, 10.273, 6.793], [5.237, 0.455, 9.84], [0.107, 3.94, 6.455], [7.954, 8.522, 6.316], [10.096, 2.412, 6.067], [6.028, 6.131, 14.683], [3.302, 1.974, 18.826], [8.502, 5.608, 18.994], [1.786, 3.664, 21.555], [8.506, 0.163, 22.937], [7.009, 1.875, 17.035], [4.504, 7.169, 21.361], [3.259, 0.165, 22.946], [5.92, 1.915, 21.836], [5.916, 7.223, 17.86], [2.22, 9.116, 16.996], [3.454, 8.224, 13.784], [9.757, 3.667, 21.35], [0.816, -0.027, 17.633], [9.756, 0.166, 21.354], [4.555, 1.918, 23.313], [5.715, 9.017, 19.673], [4.505, 0.169, 21.358], [0.673, 5.415, 21.836], [0.861, 4.349, 13.551], [0.521, 3.795, 17.653], [-0.053, 1.897, 19.647], [9.754, 7.166, 21.351], [1.785, 7.167, 21.556], [6.83, 9.21, 15.874], [9.803, 1.918, 23.311], [7.363, 8.916, 23.36], [7.363, 5.411, 23.365], [6.88, 9.209, 17.924], [5.92, 8.915, 21.838], [3.294, 5.194, 18.999], [8.255, 1.362, 15.488], [2.113, 1.916, 23.372], [9.743, 7.179, 19.336], [9.946, 0.012, 19.047], [2.812, 7.223, 17.63], [2.114, 8.916, 23.371], [0.467, 8.822, 19.749], [3.258, 7.165, 22.948], [7.035, 0.165, 21.545], [4.505, 3.673, 21.361], [1.785, 0.165, 21.558], [3.4, 9.263, 18.731], [0.672, 1.915, 21.84], [5.751, 1.954, 19.807], [6.819, 5.199, 17.956], [5.564, 3.572, 17.66], [9.804, 8.912, 23.311], [8.509, 7.162, 22.937], [9.744, 3.744, 19.112], [7.362, 1.913, 23.36], [4.435, 0.4, 19.261], [4.334, 7.291, 19.057], [0.672, 8.914, 21.839], [1.735, 5.408, 17.798], [7.035, 3.665, 21.546], [5.715, 5.37, 19.685], [8.189, 0.458, 18.048], [2.211, 5.067, 15.85], [7.032, 7.163, 21.553], [3.258, 3.665, 22.947], [9.804, 5.413, 23.308], [8.508, 3.663, 22.936], [0.521, 5.429, 19.701], [3.27, 9.381, 15.371], [4.555, 5.416, 23.322], [5.657, 0.388, 17.641], [2.112, 5.416, 23.367], [4.44, 3.526, 19.307], [0.206, 6.791, 17.553], [8.1, 3.355, 17.923], [4.557, 8.918, 23.317], [5.918, 5.413, 21.844], [4.651, 6.891, 14.795], [6.38, 3.188, 13.821], [8.219, 9.49, 9.542], [0.734, 1.865, 16.316], [8.505, 0.51, 12.764], [0.782, 8.491, 15.732], [9.856, 6.425, 9.488], [8.463, 2.302, 11.18], [8.21, 2.968, 13.426], [3.86, 3.309, 15.931], [6.017, 4.94, 13.552], [2.367, 2.295, 14.722], [1.439, 2.589, 13.348], [8.914, 5.114, 13.841], [5.888, 2.486, 15.34]]}, "run_times": ["melt and quench of 2 cells with the learned potential PET-MAD, 64 runs (159 atoms): 2,550 to 6,234 s each on 4 vCPUs (AMD EPYC, Intel Xeon).", "r²SCAN relaxation, 128 runs (159 atoms): 99 to 938 s each on 16 vCPUs (AMD EPYC, Intel Xeon).", "HSE06 single point, 4 runs (159 atoms): 542 to 815 s each on 16 vCPUs (AMD EPYC, Intel Xeon)."]}